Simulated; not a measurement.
{"formula": "NaBrO3", "space_group": "P2_13", "property": "the elastic constants, and the bulk, shear and Young's moduli", "method": {"name": "small strains, starting from the crystal as relaxed in optB88-vdW", "program": "VASP 6.6.1", "run_in": "optB88-vdW", "as_run": ["VASP strained the relaxed crystal, in optB88-vdW."], "in_general": "The cell is strained slightly along each independent direction, its atoms are relaxed, and the elastic constants are read from the stresses, in the ground state's own method and magnetic order. The moduli are Hill's means for a dense polycrystal at 0 K. They say how a perfect crystal gives at first, and nothing of when it yields or breaks. Our DFT code, VASP or ABINIT gives the forces and stresses, and our own scripts fit the constants to them. Outside our DFT code they also relax the atoms, and they correct VASP's stress for its cutoff."}, "notes": ["VASP strained the relaxed crystal, in optB88-vdW."], "structure": {"cell": {"a": 6.68}, "sites": [["Na", "4a", 0.0771, 0.0771, 0.0771], ["Br", "4a", 0.4035, 0.4035, 0.4035], ["O", "12b", 0.0081, 0.2174, 0.3993]], "relaxed_in": "optB88-vdW", "starting_structure": "a measured one from the Crystallography Open Database"}, "values": {"bulk_modulus_in_GPa": 34, "shear_modulus_in_GPa": 20, "Young's_modulus_in_GPa": 49}, "notes_on_the_results": {"notes": ["Elastic constants in GPa (atoms relaxed under strains of about 1%): C₁₁ = 64.7, C₁₂ = 18.0, C₄₄ = 17.4.", "A polycrystal, by Hill's mean: bulk modulus 33.6 GPa, shear modulus 19.6 GPa, Young's modulus 49.2 GPa, Poisson's ratio 0.26."]}, "run_times": {"this_calculation": ["The learned potential PET-OMat, finite-difference Hessian to precondition DFT's relaxation, 3 runs (20 atoms): 8 to 9 s each on 4 vCPUs (AMD EPYC), summing to 26 s.", "VASP, optB88-vdW relaxation in a fixed cell for the elastic constants, 3 runs (20 atoms, 54 k-points): from 81 s (2 steps) to 3.5 min (4 steps) on 32 vCPUs (AMD EPYC), summing to 7.6 min.", "Together these used 4.1 vCPU-hours."]}}